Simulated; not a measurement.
{"formula": "C7H7ClN2", "space_group": "P-1", "property": "refractive index and optical absorption", "method": {"name": "r²SCAN+rVV10 by independent particles, moved to HSE06's gap, without excitons, local fields, phonons or spin–orbit coupling", "program": "dft", "known_error": "In our tests on three crystals of molecules or rare-gas atoms the refractive index was 6 to 9% too high, partly because their relaxed cells are denser than the measured ones."}, "notes": ["Local fields, which are strong in a molecule or a molecular ion, would lower the index most along its bonds, and can halve the birefringence.", "The onsets rest on HSE06's gap, which is too narrow in such crystals, and leave out excitons, which lower a real edge and so take back much of that error, or reverse it. In our two tests, that gap lay 0.3 and 0.4 eV above the measured edge of absorption.", "Coordinates of k are in the reciprocal axes of the conventional cell.", "The remaining notes are on the crystal's structure and ground state.", "In a crystal of molecules, the gap in r²SCAN+rVV10 was typically 35 to 45% narrower than by G₀W₀ in our tests."], "values": {"refractive_index_at_long_wavelengths": 1.8, "electronic_permittivity": 3.24, "refractive_index_at_589_nm": 1.85, "refractive_index_at_589_nm_by_polarisation": {"at 46° from a": 1.57, "at 21° from c": 1.86, "at 42° from b": 2.08}, "birefringence_at_long_wavelengths": 0.456, "birefringence_at_589_nm": 0.514, "abbe_number": 22, "onset_of_direct_absorption_at_1_per_μm_eV": 4.63, "onset_above_band_gap_eV": 0.16, "onset_of_direct_absorption_at_10_per_μm_eV": 4.64, "direct_absorption_at_589_nm_per_μm": 0, "efficiency_of_an_ideal_solar_cell_0.5_μm_thick_by_direct_absorption_percent": 0.0}, "structure": {"cell": {"a": 4.579, "b": 5.917, "c": 13.069, "alpha": 94.09, "beta": 97.86, "gamma": 98.8}, "sites": [["C", "2i", 0.0497, 0.2619, 0.2008], ["C", "2i", 0.0618, 0.1238, 0.3688], ["C", "2i", 0.1116, 0.7171, 0.6028], ["C", "2i", 0.1193, 0.5737, 0.7732], ["C", "2i", 0.1419, 0.1109, 0.2701], ["C", "2i", 0.2006, 0.5656, 0.6739], ["C", "2i", 0.3746, 0.4015, 0.642], ["H", "2i", -0.0464, 0.2312, 0.0396], ["H", "2i", 0.2606, 0.1216, 0.0867], ["H", "2i", 0.1391, 0.0086, 0.4231], ["H", "2i", 0.1821, 0.7086, 0.527], ["H", "2i", 0.1849, 0.4531, 0.8273], ["H", "2i", 0.2767, -0.0145, 0.2477], ["H", "2i", 0.2675, 0.4094, 0.087], ["N", "2i", 0.1403, 0.2531, 0.0982], ["N", "2i", 0.4857, 0.7293, 0.3879], ["Cl", "2i", 0.4055, 0.7662, 0.075]], "relaxed_in": "r²SCAN+rVV10", "starting_structure": "a measured one from the Crystallography Open Database"}, "ground_state": {"method": "r²SCAN+rVV10", "program": "dft", "energy_above_hull_meV_per_atom": 226, "magnetic_order": "none"}, "notes_on_the_results": {"notes": ["Every transition is moved up by 0.77 eV, which makes the least direct gap 4.63 eV, as in HSE06. The band gap in HSE06 is 4.47 eV, and without phonons nothing is absorbed between the two.", "The transition across r²SCAN+rVV10's least direct gap, at a point near k = (0.51, −0.36, 0.34), is allowed: its Kane energy 2|p|²/m is 1.99 eV, as a mean over polarisations.", "Some polarisation reaches 1 per μm at 4.63 eV, and at 4.88 eV all of them do, a spread of 0.25 eV. The first polarisation lies at 34° from a and the last at 57° from c, 87° apart.", "Up to 12 eV, the mean ε₂, smoothed by 0.1 eV, has peaks of 3.2 at 4.9 eV, 5.2 at 5.7 eV, 4.0 at 9.1 eV and 2.5 at 10.3 eV.", "The remaining notes are on the crystal's structure and ground state.", "Its volume ends 6% smaller than in the measured structure from which it began. The calculation leaves out thermal and zero-point expansion."]}, "run_times": {"this_property": ["HSE06 single point with band energies (34 atoms, 16 k-points, bands at 8 k-points): 23 s on 16 vCPUs (Intel Xeon).", "r²SCAN+rVV10 single point with independent-particle optics (34 atoms, 48 k-points, 24-point k-mesh for the optics, 136 bands, k·p interpolation between the k-points): 40 s on 16 vCPUs (Intel Xeon).", "r²SCAN+rVV10 single point with independent-particle optics (34 atoms, 48 k-points, 1 k-point for the optics, 52 empty bands): 16 s on 16 vCPUs (Intel Xeon).", "Together these used 21 vCPU-minutes."]}}